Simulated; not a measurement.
{"formula": "Ca2Pt3Sn5", "space_group": "Pnma", "property": "electric field gradients and quadrupole couplings", "method": {"name": "r²SCAN", "program": "dft", "known_error": "In our tests on 74 crystals, 83 quadrupole couplings of various elements lay typically 10% from the measured ones, and within 25% four times in five, though small ones can be far off."}, "notes": ["Spin–orbit coupling is left out, which can move the gradients at and beside Pt and Sn. In our tests it moved some heavy elements' by next to nothing, and Bi's in Bi₂Se₃ by over half."], "caution": "Some of these results are doubtful; see the notes after them.", "structure": {"cell": {"a": 7.417, "b": 4.47, "c": 26.569}, "sites": [["Ca", "4c", 0.2158, 0.25, 0.2266], ["Ca", "4c", 0.2481, 0.25, 0.9228], ["Pt", "4c", 0.2445, 0.25, 0.528], ["Pt", "4c", 0.4609, 0.25, 0.3574], ["Pt", "4c", 0.499, 0.25, 0.8003], ["Sn", "4c", 0.0393, 0.25, 0.0434], ["Sn", "4c", 0.0943, 0.25, 0.347], ["Sn", "4c", 0.1212, 0.25, 0.7977], ["Sn", "4c", 0.2899, 0.25, 0.6316], ["Sn", "4c", 0.4643, 0.25, 0.0431]], "relaxed_in": "r²SCAN", "starting_structure": "a calculated one from the Materials Project"}, "values": {"sites": null}, "ground_state": {"method": "r²SCAN", "program": "dft", "energy_above_hull_meV_per_atom": 0, "magnetic_order": "none"}, "notes_on_the_results": {"notes": ["The gradients are for atoms at rest. Vzz is the tensor's principal value of largest size, in 10²¹ V/m², and η its asymmetry. A site's number counts its element's sites in the structure's order. None is given as a value, since a gradient at Pt didn't settle.", "The gradient at Pt1 didn't settle, since its Vzz of about −1.97 changes by 0.62 on a coarser mesh of k-points.", "At Pt2, Vzz = +4.48 towards a neighbouring Sn and η = 0.73. A coarser mesh of k-points changes it by 8%.", "At Pt3, Vzz = +5.54 at 87° to its shortest bond (to Sn) and η = 0.52.", "By Löwdin's projections, Pt2's d orbitals hold 9.07 electrons, and dxy + dx²−y² − (dxz + dyz)/2 − dz² is +0.06, with z along the axis of Vzz; Pt3's d orbitals hold 9.09 electrons, and dxy + dx²−y² − (dxz + dyz)/2 − dz² is +0.05, with z along the axis of Vzz. These counts move charge from anions to cations, so they compare only between sites with like neighbours, and to about 0.03 electron. A positive imbalance makes Vzz more positive, but uneven p orbitals, which aren't counted, often outweigh it.", "Vzz at other sites: Ca1 −0.75, Ca2 +1.86, Sn1 +9.89, Sn2 +18.7, Sn3 +4.27, Sn4 −8.44 (with η = 0.86, so of unsure sign), Sn5 +9.58.", "At another element's site that isn't called unsure, a coarser mesh of k-points may change the gradient by up to a quarter, or by 0.04 × 10²¹ V/m² where it is small."]}, "run_times": {"this_property": ["r²SCAN single point with electric field gradients, 2 runs (40 atoms, 800 eV cutoff): 3.3 min (60 k-points) and 6.6 min (120 k-points) on 16 vCPUs (AMD EPYC).", "r²SCAN single point (40 atoms, 96 k-points): 1.8 min on 16 vCPUs (AMD EPYC).", "Together these used 3.1 vCPU-hours."]}}